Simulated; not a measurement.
{"formula": "BiMnO3", "space_group": "C2/c", "property": "relaxed structure and ground state", "method": {"name": "rVV10", "program": "VASP 6.6.1", "in_general": "The crystal is relaxed with density functional theory in VASP, a plane-wave PAW code, using rVV10, a nonlocal van der Waals functional, with spin. DFT starts from a learned potential's guess (PET-MAD or PET-OMat) where that lies near the starting structure, and from the starting structure too where the guess goes far. A few collinear magnetic orders are tried wherever a moment survives, and the relaxation keeps the starting symmetry unless such an order lowers it. All this is at 0 K, for perfectly ordered crystals, without zero-point energy, spin–orbit coupling or a Hubbard U. VASP gives the energies, forces and stresses, and our own optimiser moves the atoms and the cell, with the stress corrected for the finite cutoff.", "caveats": ["This functional's exchange is a GGA's, which makes a magnetic insulator's gap far too narrow, or closes it. In our test rev-vdW-DF2 gave NiCl₂ 1.0 eV, where HSE06 gave 4.2.", "The ground state's runs didn't search the filling of the open d or f shell, so a state of lower energy, perhaps with a gap, may have been missed."]}, "notes": ["This functional's exchange is a GGA's, which makes a magnetic insulator's gap far too narrow, or closes it. In our test rev-vdW-DF2 gave NiCl₂ 1.0 eV, where HSE06 gave 4.2."], "structure": {"cell": {"a": 9.663, "b": 5.59, "c": 9.797, "beta": 108.78}, "sites": [["Bi", "8f", 0.133, 0.2206, 0.6266], ["Mn", "4c", 0.25, 0.25, 0], ["Mn", "4e", 0, 0.235, 0.25], ["O", "8f", 0.0886, 0.1948, 0.0844], ["O", "8f", 0.1535, 0.462, 0.3739], ["O", "8f", 0.1484, 0.0342, 0.8415]], "relaxed_in": "rVV10", "starting_structure": "a calculated one from the Materials Project", "before_relaxation": {"space_group": "C2/c", "cell": {"a": 9.709, "b": 5.7, "c": 10, "beta": 110.85}, "sites": [["Bi", "8f", 0.137, 0.2177, 0.6236], ["Mn", "4c", 0.25, 0.25, 0], ["Mn", "4e", 0, 0.213, 0.25], ["O", "8f", 0.096, 0.1747, 0.079], ["O", "8f", 0.1464, 0.4334, 0.3716], ["O", "8f", 0.1494, 0.0433, 0.8344]]}}, "values": {"volume_Å3_per_atom": 12.53, "density_g_per_cm3": 8.27, "formation_energy_eV_per_atom": -1.595, "band_gap_eV": 0.0, "magnetic_order": "ferromagnetic", "net_spin_moment_μB_per_formula_unit": 4.0, "largest_atomic_spin_moment_μB": 3.44}, "notes_on_the_results": {"notes": ["Relaxed BiMnO₃: space group C2/c, 20 atoms in the primitive cell, 12.53 Å³ per atom, 8.27 g/cm³", "Neighbours: Bi has 8 O at 2.30 to 3.02 Å [2 more O at 3.18 to 3.25 Å]. Mn1 has 6 O (2 at 1.96, 2 at 2.01 and 2 at 2.06 Å) [MnO₆ octahedron, angles 84 to 96°]. Mn2 has 6 O (2 at 2.03, 2 at 2.07 and 2 at 2.08 Å) [MnO₆ octahedron, angles 82 to 103°]. O1 has 2 Mn at 2.01 and 2.08 Å (151° apart) and 2 Bi at 2.37 and 2.46 Å. O2 has 2 Mn at 2.03 and 2.06 Å (162° apart) and 3 Bi (1 at 2.30, 1 at 2.88 and 1 at 2.96 Å). O3 has 2 Mn at 1.96 and 2.07 Å (153° apart) and 3 Bi (1 at 2.31, 1 at 2.68 and 1 at 3.02 Å). The shortest Bi–Mn distance is 3.26 Å, Bi–Bi 3.84 Å and Mn–Mn 3.92 Å.", "Formation energy: −1.595 eV per atom, from rhombohedral Bi (space group R-3m), antiferromagnetic γ-Mn (space group I4/mmm, not its usual form) and O₂ molecules.", "Magnetism: ferromagnetic, with a net moment of 4.00 μB per formula unit (μ₀M = 0.744 T). The pairs that O bridges at over 140° are Mn–O–Mn at 3.92 to 4.04 Å (151 to 162°). The moments within atomic spheres, whose radii are about 0.4 of each atom's shortest bond and so grow with it, are Mn1 3.11, Mn2 3.44, O1 0.05, O2 0.06, O3 0.05 μB.", "This is the lowest state found from 15 collinear starts. On the structure relaxed from parallel spins, rougher runs with fewer k-points give the states these energies in meV per Mn, by the share of pairs that are opposed: parallel, 0; none of Mn1–Mn2 at 3.92 Å, half at 3.96 Å, none at 4.04 Å and half of Mn2–Mn2 at 5.56 Å, +9.2; half of Mn1–Mn2 at 3.92 Å, half at 3.96 Å, half at 4.04 Å and all of Mn2–Mn2 at 5.56 Å, +39; all of Mn1–Mn2 at 3.92 Å, all at 3.96 Å, all at 4.04 Å and none of Mn2–Mn2 at 5.56 Å, +208. With the full k-points, the best other state lies 9.3 meV per Mn higher. The best other state turns over less often than the simplest orders do, as with two layers up and two down, or unevenly, as with one spin in four. The lowest of those simplest orders lies at +47 meV per Mn with the full k-points. The list leaves out further states, from +42 up.", "Band gap (rVV10): none, as the valence and conduction bands overlap, by at least 0.33 eV. The density of states at the Fermi level, averaged over about 0.1 eV, is 0.13 per eV per atom. Its spin polarisation is 100%, in favour of the majority spin. It is a half-metal: the minority spin has a gap of 2.20 eV, with the Fermi level 2.04 eV above the gap's lower edge."]}, "run_times": {"this_calculation": ["VASP, rVV10 single point, 22 runs (spin-polarised): from 99 s (20 atoms, 24 k-points, light settings) to 3.0 h (80 atoms, 48 k-points) on 32 vCPUs, summing to 7.6 h.", "The learned potential PET-OMat, finite-difference Hessian to precondition DFT's relaxation, 5 runs: from 10 s (20 atoms) to 24 s (80 atoms) on 4 vCPUs, summing to 72 s.", "VASP, rVV10 relaxation, 4 runs (spin-polarised): from 43 min (20 atoms, 42 k-points, 10 steps) to 5.9 h (40 atoms, 48 k-points, 13 steps) on 32 vCPUs, summing to 12 h.", "VASP, rVV10 relaxation, unfinished (80 atoms, 24 k-points, spin-polarised): 10 h on 32 vCPUs (AMD EPYC).", "VASP, rVV10 single point with band energies (20 atoms, 192 k-points, bands at 246 k-points, spin-polarised): 23 min on 32 vCPUs (AMD EPYC).", "Together these used 946 vCPU-hours."]}}